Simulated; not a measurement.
{"series": "Cu(P(CH3)3)* → Cu* + P(CH3)3* on θ-CuAl₂(001)", "what_changes": "the layer that covers the face", "about": "These values are gathered from the members' own records, and the series may have further members that aren't given here. A pair of members is compared in the methods that have both. The methods disagree on it if two put it in opposite orders, each by more than any stated margin, and it's otherwise too close to tell if one is within that margin. Signs are counted likewise. A percentage is null where the mean size is within the margin. Agreement between methods doesn't show that they're right.", "quantities": [{"quantity": "the top above the reactants, in eV", "methods_and_checks": ["Plane-wave PAW DFT. rev-vdW-DF2 made the structures and vibrations, from starts that learned potentials proposed, and r²SCAN+rVV10, optB88-vdW and RPBE are single points on those structures. optB88-vdW is close kin to rev-vdW-DF2, so their agreement shows little. RPBE has no dispersion, so it binds large fragments too weakly, to the slab and to each other. A star marks what is adsorbed. Energies are electronic, with no zero-point energy unless they say so. PET-MAD ran with D3 dispersion. A covered cell keeps its whole layer, and no barrier to getting through that is counted. Against 15 barriers of small molecules on Ru, Rh, Ir and NiAl, derived from measurements (three are those of functionals that match molecular beams, one of them RPBE), the mean absolute error was 0.41 eV (46% of the mean size) in rev-vdW-DF2, 0.50 (55%) in r²SCAN+rVV10, 0.35 (39%) in optB88-vdW and 0.16 (18%) in RPBE. On average rev-vdW-DF2 put the 7 from the gas 0.56 eV (77%) too low, the 5 splittings on the surface 0.29 eV (31%) too low and the 3 recombinations 0.28 eV (22%) too high. In rev-vdW-DF2, 29 differences between them of over 0.2 eV (0.87 on average) were 58% off, and 86% had the right sign. So rev-vdW-DF2 missed our pass mark (0.2 eV and 25%, with differences under 50% off and 85% right in sign). RPBE met it. Trends between faces are barely tested. No measured case had a halogen, a precursor or a large ligand, or was on Mo or a silicide. That check is of clean faces. Among spectators only two values were checked, water's binding among O on Ru and CO's barrier to burning among O on Rh (with 0.44 of a layer, against the measured 0.5), and the mean absolute error was 0.18 eV (20% of the mean size) in rev-vdW-DF2, 0.33 (37%) in r²SCAN+rVV10, 0.18 (21%) in optB88-vdW and 0.27 (30%) in RPBE. These are too few for a pass."], "members": [{"member": "none", "rev-vdW-DF2": 0.77, "r²SCAN+rVV10": 0.94, "optB88-vdW": 0.74, "RPBE": 0.92}, {"member": "Al*, 16 in the cell, or 10.9 a nm²", "note": "Its own record lists doubts.", "rev-vdW-DF2": 0.71, "r²SCAN+rVV10": 0.77, "optB88-vdW": 0.7, "RPBE": 0.7}], "agreement": {"margin": 0.05, "all methods but RPBE": {"on_each_member's_sign": {"agree": 2, "disagree": 0}, "on_each_pair's_order": {"agree": 0, "disagree": 0, "too_close_to_tell": 1}}, "all methods": {"on_each_member's_sign": {"agree": 2, "disagree": 0}, "on_each_pair's_order": {"agree": 0, "disagree": 0, "too_close_to_tell": 1}}, "r²SCAN+rVV10 against rev-vdW-DF2": {"on_each_member's_sign": {"agree": 2, "disagree": 0}, "on_each_pair's_order": {"agree": 1, "disagree": 0}, "mean_difference": 0.115, "mean_absolute_difference_as_percent_of_the_mean_size": 15.5, "mean_absolute_difference_in_changes_between_members_as_percent_of_their_mean_size": 183.3}, "optB88-vdW against rev-vdW-DF2": {"on_each_member's_sign": {"agree": 2, "disagree": 0}, "on_each_pair's_order": {"agree": 0, "disagree": 0, "too_close_to_tell": 1}, "mean_difference": -0.02, "mean_absolute_difference_as_percent_of_the_mean_size": 2.7, "mean_absolute_difference_in_changes_between_members_as_percent_of_their_mean_size": 33.3}, "RPBE against rev-vdW-DF2": {"on_each_member's_sign": {"agree": 2, "disagree": 0}, "on_each_pair's_order": {"agree": 1, "disagree": 0}, "mean_difference": 0.07, "mean_absolute_difference_as_percent_of_the_mean_size": 10.8, "mean_absolute_difference_in_changes_between_members_as_percent_of_their_mean_size": 266.7}}}]}